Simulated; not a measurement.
{"material": "amorphous SiO₂/largely crystalline HfO₂ with an oxide layer of 75% Sr and 25% Pr", "family": "dipole layers between amorphous silica and largely crystalline hafnia", "design": {"dopant": "Sr", "codopant": "Pr", "share": 25}, "added_cations_1e14_per_cm2": {"Pr": 1.81, "Sr": 5.44}, "method": "Learned potentials made this structure. NEP89 quenched the two films, and PET-MAD relaxed them, and then, with every mass set to 25 u, melted the middle of the stack at 5000 K, held it at 3200 K for 4.5 ps, cooled it to 1400 K in 9 ps and then to 100 K, and relaxed it. r²SCAN in our DFT code at 500 eV (PAW, Γ point, dipole correction) then relaxed it for up to 12 steps, towards 0.12 eV/Å. Atoms tagged 0 stayed where the potentials put them, and those tagged 2 moved as one body. The undoped stacks' and crystalline oxides' values were calculated beforehand in our DFT code, with the same PAW files. A threshold shift is the vacuum step of a blank, which is the same stack with a layer of HfO₂, less this stack's. The learned potential is poor for open 4f shells, so it melted La in place of Pr, and only the DFT relaxation tells the two apart. There Pr is trivalent, with its 4f electrons held in the core, so their levels are left out of the gap.", "check_against_measurements": "This method missed its check: for six elements, differences between mean shifts were 0.32 V off, where 0.25 was allowed and predicting no change gives 0.44. That supports a large change's direction, and not its size. The other quantities are unchecked. No measured shift was compared for Pr. Measured with Sr alone, in other stacks: the most negative of five caps of unknown dose (Kirsch et al., Applied Physics Letters, 2008), whose shifts were 0.25 to 0.6 V in size (Sivasubramani et al., VLSI Symposium 2007).", "limits": "There is no silicon channel, gate metal or fixed charge, and the layer was put at the interface by hand. The potentials have no explicit long-range electrostatics. PET-MAD's energies favour large dipoles more than r²SCAN's do, so it probably exaggerates differences between layers. The slab's free faces can set its gap. The melt's height is fixed by an assumed volume for each oxide, which the added thickness mostly repeats.", "note": "This is one small glass. Its step scatters from glass to glass by 0.6 to 1.2 V, depending on the layer, so only the mean of many is a prediction. A state's shares are as our DFT code divides it among the atoms, and another division would give other shares.", "caution": "Some of these results are doubtful; see the notes after them.", "zero_of_the_shifts": "The blank only adds HfO₂ to HfO₂, which should shift nothing, yet its vacuum step lies 0.26 ± 0.05 V from that of the stack with no layer, for an unknown cause. So the zero of these shifts is unsure by about that much, and those from the blank were mostly more negative than the measured ones.", "threshold_shift_of_all_cells_V": {"mean": -0.888, "standard_error": 0.077, "cells": 127, "mean_from_the_stack_with_no_layer": -0.621}, "r2SCAN": {"vacuum_step_hafnia_less_silica_eV": -1.009, "slab_gap_eV": 3.654, "highest_filled_state_shares": {"Si": 0.0, "O": 0.95, "Hf": 0.03, "Sr": 0.01, "Pr": 0.01}, "lowest_empty_state_shares": {"Si": 0.0, "O": 0.47, "Hf": 0.36, "Sr": 0.06, "Pr": 0.11}, "threshold_shift_V": -1.012, "largest_force_left_eV_per_angstrom": 0.096, "dopants": {"Pr": {"effective_coordination_number": 5.07, "oxygen_bond_angstrom": 2.421, "share_of_its_oxygens_on_Si": 0.17, "share_of_its_oxygens_on_Hf": 0.83}, "Sr": {"effective_coordination_number": 5.02, "oxygen_bond_angstrom": 2.527, "share_of_its_oxygens_on_Si": 0.64, "share_of_its_oxygens_on_Hf": 0.5}}, "Si_O_Si_bridges": 42, "oxygens_on_one_Si": 12, "O_O_bonds": 0}, "structure_from_the_learned_potentials": {"cell_angstrom": [10.5, 10.5, 29.0], "elements": "Si O O Si O O Si O O O O O O O O O O O Si Si O Si O O O O Si Si O O Si O O Si Si O Si O Si Si O O O O Si Si O O O O O O O Si Si O O O Si Si Si O O Si O O O Si O O O Si O Hf Hf O Hf O O O Hf O O Hf O O O O O O Hf Hf Hf O O O O Hf O Hf Hf O O Hf Hf O O Hf O Hf Hf O Hf O Hf O Hf O O O O O Hf O O Hf O O O Hf O O O O O O O O O O O Hf O Hf O O Sr O O Sr O O Pr O Sr Sr Pr O Sr O Sr", "tags": "11011001011100100110111101100100010001010000011110010010001101101000101011122212211221222112121122221112122112222112111122112212112121122122111211111111111111111", "positions_angstrom": [[4.639, 9.74, 11.472], [3.353, 6.684, 9.78], [6.627, 9.704, 5.38], [10.044, 1.11, 11.044], [5.253, 5.641, 11.074], [6.718, 4.893, 7.574], [4.509, 2.993, 8.287], [5.853, 2.962, 9.213], [7.6, 8.615, 7.672], [9.217, 6.632, 8.981], [7.324, 1.646, 13.147], [2.7, 2.486, 19.05], [5.556, 5.339, 5.237], [1.045, 4.351, 5.898], [6.967, 7.306, 10.035], [8.348, 3.036, 8.237], [1.243, 9.675, 5.511], [7.5, 4.685, 10.209], [10.322, 6.35, 10.225], [0.204, 8.68, 6.287], [4.316, 8.152, 11.774], [0.752, 1.131, 14.002], [3.843, 0.32, 12.381], [8.958, 9.036, 9.78], [4.457, 6.346, 7.356], [10.489, 1.369, 12.596], [3.913, 6.623, 11.326], [7.862, 9.688, 6.457], [9.864, 2.401, 6.2], [0.645, 5.014, 9.902], [4.021, 10.445, 8.397], [7.293, 3.114, 5.789], [2.915, 6.08, 5.264], [0.909, 3.411, 9.841], [3.371, 5.82, 8.419], [4.822, 3.277, 6.708], [7.117, 3.914, 8.818], [10.049, 2.622, 10.432], [1.555, 5.878, 6.153], [6.823, 5.989, 10.981], [3.652, 4.265, 8.836], [3.831, 10.454, 5.276], [1.917, 5.953, 7.734], [3.85, 1.557, 8.486], [6.113, 4.17, 6.235], [7.543, 0.202, 12.425], [9.738, 6.156, 11.695], [0.685, 7.8, 10.258], [4.219, 9.92, 9.888], [1.891, 1.73, 6.129], [5.171, 9.845, 7.415], [6.21, 10.076, 11.674], [8.015, 0.734, 6.945], [0.844, 2.901, 6.634], [7.049, 5.906, 14.18], [9.223, 9.119, 5.779], [2.683, 10.059, 7.561], [0.941, 3.118, 8.247], [0.055, 9.106, 9.493], [8.125, 7.873, 9.035], [2.395, 0.167, 6.074], [2.099, 2.889, 10.713], [3.141, 5.771, 12.421], [8.362, 2.306, 6.766], [0.462, 0.022, 10.211], [4.749, 7.971, 5.357], [0.517, 7.113, 5.896], [4.431, 6.442, 5.742], [8.354, 6.646, 14.879], [0.293, 8.938, 7.894], [8.529, 0.617, 11.16], [5.069, 9.499, 5.816], [1.842, 2.343, 14.265], [3.798, 4.011, 18.267], [0.972, 3.019, 16.167], [3.633, 9.16, 21.944], [4.751, 7.411, 22.233], [6.116, 0.408, 23.705], [2.578, 5.462, 19.174], [3.632, 5.665, 21.944], [4.748, 0.41, 22.23], [5.017, 2.172, 17.892], [5.716, 6.644, 14.636], [7.414, 9.154, 23.333], [3.633, 2.162, 21.942], [10.185, 7.34, 20.132], [8.884, 5.657, 21.944], [6.16, 2.154, 21.746], [8.558, 0.404, 23.755], [7.323, 6.034, 12.518], [0.468, 9.132, 19.529], [2.166, 9.158, 23.337], [0.454, 5.61, 19.22], [3.309, 3.912, 23.756], [10.253, 4.184, 15.052], [5.202, 3.894, 19.934], [8.558, 3.902, 23.754], [4.748, 3.913, 22.23], [8.563, 7.406, 23.761], [7.411, 2.153, 23.331], [3.587, 0.904, 14.346], [2.84, 0.689, 16.398], [8.159, 9.573, 13.41], [2.163, 2.16, 23.332], [5.995, 9.201, 19.588], [0.867, 3.911, 23.706], [8.885, 9.154, 21.944], [3.618, 7.191, 18.626], [7.794, 2.696, 18.635], [10.002, 7.406, 22.236], [9.998, 3.905, 22.231], [0.914, 9.149, 21.753], [7.413, 5.655, 23.333], [7.722, 0.495, 16.521], [3.588, 0.631, 18.213], [3.315, 7.413, 23.763], [0.876, 2.031, 19.645], [1.905, 0.095, 19.179], [4.823, 0.487, 20.063], [2.912, 3.726, 16.497], [6.162, 9.152, 21.749], [6.121, 7.406, 23.707], [9.863, 5.851, 16.143], [0.042, 2.056, 17.813], [6.117, 3.909, 23.704], [2.163, 5.661, 23.336], [5.243, 0.142, 15.026], [0.91, 2.154, 21.748], [7.293, 0.238, 19.385], [6.204, 2.1, 19.582], [6.161, 5.656, 21.748], [1.732, 7.915, 18.436], [0.911, 5.654, 21.751], [0.718, 4.796, 17.358], [4.43, 9.165, 18.158], [3.309, 0.412, 23.755], [8.883, 2.153, 21.94], [7.036, 7.878, 18.637], [0.872, 7.405, 23.712], [0.867, 0.41, 23.706], [10.06, 0.507, 20.129], [8.762, 0.852, 18.078], [4.826, 7.44, 20.146], [9.999, 0.405, 22.231], [9.841, 9.582, 17.98], [4.489, 2.673, 14.09], [9.062, 3.839, 12.751], [1.6, 10.253, 14.008], [0.459, 7.265, 15.453], [4.12, 3.145, 11.655], [10.425, 3.876, 20.062], [10.372, 1.288, 15.343], [6.568, 2.116, 15.263], [7.172, 4.323, 14.463], [1.041, 9.455, 16.27], [10.0, 7.993, 13.214], [7.044, 5.78, 19.24], [9.124, 5.922, 18.085], [3.803, 5.116, 14.648], [4.772, 5.797, 17.736], [6.822, 8.888, 15.484]]}, "structure_after_r2SCAN": {"cell_angstrom": [10.5, 10.5, 29.0], "elements": "Si O O Si O O Si O O O O O O O O O O O Si Si O Si O O O O Si Si O O Si O O Si Si O Si O Si Si O O O O Si Si O O O O O O O Si Si O O O Si Si Si O O Si O O O Si O O O Si O Hf Hf O Hf O O O Hf O O Hf O O O O O O Hf Hf Hf O O O O Hf O Hf Hf O O Hf Hf O O Hf O Hf Hf O Hf O Hf O Hf O O O O O Hf O O Hf O O O Hf O O O O O O O O O O O Hf O Hf O O Sr O O Sr O O Pr O Sr Sr Pr O Sr O Sr", "tags": "11011001011100100110111101100100010001010000011110010010001101101000101011122212211221222112121122221112122112222112111122112212112121122122111211111111111111111", "positions_angstrom": [[4.579, 9.75, 11.42], [3.343, 6.744, 9.729], [6.627, 9.704, 5.38], [9.902, 1.175, 10.907], [5.188, 5.671, 11.051], [6.718, 4.893, 7.574], [4.509, 2.993, 8.287], [5.854, 2.959, 9.204], [7.6, 8.615, 7.672], [9.219, 6.62, 8.916], [7.163, 1.751, 12.972], [2.596, 2.685, 18.774], [5.556, 5.339, 5.237], [1.045, 4.351, 5.898], [6.906, 7.291, 9.926], [8.348, 3.036, 8.237], [1.243, 9.675, 5.511], [7.45, 4.696, 10.212], [10.315, 6.346, 10.171], [0.204, 8.68, 6.287], [4.255, 8.177, 11.77], [0.617, 1.218, 13.811], [3.783, 0.369, 12.258], [8.934, 8.98, 9.815], [4.457, 6.346, 7.356], [10.249, 1.423, 12.474], [3.849, 6.669, 11.281], [7.862, 9.688, 6.457], [9.864, 2.401, 6.2], [0.698, 5.047, 9.864], [4.021, 10.445, 8.397], [7.293, 3.114, 5.789], [2.915, 6.08, 5.264], [0.887, 3.436, 9.828], [3.371, 5.82, 8.419], [4.822, 3.277, 6.708], [7.117, 3.914, 8.818], [9.98, 2.701, 10.342], [1.555, 5.878, 6.153], [6.752, 6.025, 10.919], [3.652, 4.265, 8.836], [3.831, 10.454, 5.276], [1.917, 5.953, 7.734], [3.85, 1.557, 8.486], [6.113, 4.17, 6.235], [7.448, 0.304, 12.277], [9.648, 6.112, 11.591], [0.655, 7.81, 10.258], [4.164, 9.859, 9.848], [1.891, 1.73, 6.129], [5.171, 9.845, 7.415], [6.145, 10.086, 11.572], [8.015, 0.734, 6.945], [0.844, 2.901, 6.634], [6.878, 6.061, 14.064], [9.223, 9.119, 5.779], [2.683, 10.059, 7.561], [0.941, 3.118, 8.247], [0.024, 9.111, 9.485], [8.118, 7.848, 9.003], [2.395, 0.167, 6.074], [2.042, 2.86, 10.704], [3.013, 5.81, 12.309], [8.362, 2.306, 6.766], [0.358, 0.071, 10.141], [4.749, 7.971, 5.357], [0.517, 7.113, 5.896], [4.431, 6.442, 5.742], [8.168, 6.78, 14.781], [0.293, 8.938, 7.894], [8.367, 0.725, 10.95], [5.069, 9.499, 5.816], [1.67, 2.465, 14.015], [3.655, 4.2, 17.974], [0.837, 3.143, 15.902], [3.528, 9.355, 21.588], [4.646, 7.606, 21.877], [6.011, 0.604, 23.349], [2.464, 5.686, 18.845], [3.527, 5.86, 21.588], [4.643, 0.605, 21.874], [4.893, 2.362, 17.536], [5.556, 6.852, 14.449], [7.309, 9.349, 22.978], [3.528, 2.358, 21.586], [10.092, 7.544, 19.791], [8.779, 5.852, 21.589], [6.055, 2.35, 21.391], [8.453, 0.599, 23.4], [7.26, 6.192, 12.434], [0.37, 9.327, 19.196], [2.061, 9.354, 22.982], [0.326, 5.779, 18.943], [3.204, 4.107, 23.401], [10.036, 4.268, 14.834], [5.117, 4.101, 19.577], [8.453, 4.098, 23.398], [4.643, 4.108, 21.874], [8.458, 7.601, 23.406], [7.306, 2.349, 22.975], [3.432, 1.02, 14.169], [2.592, 0.898, 16.16], [8.106, 9.707, 13.259], [2.058, 2.356, 22.977], [5.876, 9.406, 19.221], [0.762, 4.106, 23.35], [8.78, 9.349, 21.588], [3.511, 7.385, 18.26], [7.644, 2.892, 18.213], [9.897, 7.601, 21.88], [9.893, 4.101, 21.875], [0.809, 9.344, 21.397], [7.308, 5.85, 22.978], [7.597, 0.646, 16.225], [3.455, 0.823, 17.91], [3.21, 7.608, 23.408], [0.768, 2.204, 19.327], [1.806, 0.304, 18.926], [4.717, 0.686, 19.709], [2.762, 3.885, 16.234], [6.057, 9.347, 21.393], [6.016, 7.601, 23.351], [9.718, 5.947, 15.92], [-0.1, 2.258, 17.537], [6.012, 4.104, 23.349], [2.058, 5.856, 22.98], [5.038, 0.264, 14.945], [0.805, 2.349, 21.393], [7.186, 0.438, 19.056], [6.102, 2.292, 19.218], [6.056, 5.851, 21.392], [1.649, 8.15, 18.084], [0.806, 5.85, 21.395], [0.593, 4.94, 17.099], [4.29, 9.368, 17.824], [3.204, 0.607, 23.399], [8.778, 2.348, 21.585], [6.851, 8.123, 18.158], [0.767, 7.6, 23.356], [0.762, 0.606, 23.35], [9.929, 0.692, 19.784], [8.669, 1.021, 17.742], [4.739, 7.619, 19.779], [9.894, 0.6, 21.875], [9.741, 9.758, 17.647], [4.335, 2.781, 13.933], [8.887, 3.863, 12.619], [1.497, 10.366, 13.762], [0.321, 7.334, 15.183], [4.092, 3.209, 11.552], [10.305, 4.046, 19.748], [10.268, 1.35, 15.17], [6.358, 2.251, 15.097], [6.902, 4.476, 14.354], [0.929, 9.515, 15.97], [9.801, 8.023, 13.005], [6.831, 5.981, 18.871], [8.968, 6.05, 17.859], [3.727, 5.255, 14.496], [4.651, 5.972, 17.375], [6.692, 9.026, 15.358]]}, "notes_on_the_results": {"known_limit": "Where our DFT code holds a lanthanide's 4f shell in the core, it uses pslibrary's PAW files with an added f projector. That projector was set by agreement with VASP, so a repeat in VASP isn't wholly independent. "}, "run_times": ["melt and quench of 2 cells with the learned potential PET-MAD, 64 runs (161 atoms): 2,069 to 5,123 s each on 4 vCPUs (AMD EPYC, Intel Xeon).", "r²SCAN relaxation in our DFT code, 127 runs (161 atoms): 134 to 1,292 s each on 16 vCPUs (AMD EPYC, Intel Xeon).", "HSE06 single point in our DFT code, 4 runs (161 atoms): 418 to 782 s each on 16 vCPUs (AMD EPYC, Intel Xeon)."]}